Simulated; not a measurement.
{"title": "Bi in place of Si, by its depth in H-covered Si(001)-2×1, strained by −1.5% in its plane", "sort": "surface segregation", "process": "epitaxy on Si from the vapour, or its doping, pretreatment or contamination", "equation": "Bi (deep) + Si (shallow) → Bi (shallow) + Si (deep)", "surface": "H-covered Si(001)-2×1, strained by −1.5% in its plane: rows of dimers, eight to a cell. Each dangling bond bears H.", "series": [{"series": "surface segregation, as the dopant changes (crystal: Si; face: (001)-2×1; cover: H; strain: strained by −1.5% in its plane)", "what_changes": "the dopant", "here": "Bi"}, {"series": "surface segregation, as the strain changes (dopant: Bi; crystal: Si; face: (001)-2×1; cover: H)", "what_changes": "the strain", "here": "strained by −1.5% in its plane"}, {"series": "surface segregation, as the cover changes (dopant: Bi; crystal: Si; face: (001)-2×1; strain: strained by −1.5% in its plane)", "what_changes": "the cover", "here": "H"}], "method": {"slab": "The slab has 14 atomic layers, and was built, before its strain, at the bulk's r²SCAN+rVV10 lattice constants. Its lowest two layers are held, as is the underside's ending of H. The top's reconstruction and cover were chosen, and weren't tested against others. The dopant was relaxed from the lattice's sites. No other form, such as an interstitial, was searched for. For this record DFT relaxed all but the 64 held atoms of the slab's 272 (BiSi₂₂₃H₄₈), in a periodic cell of 15.14 by 15.14 Å at 90° (2.29 nm²) that is 32.5 Å high.", "dft": "Plane-wave PAW DFT in our DFT code, with a cutoff of 510 eV (around which the plane waves fade out), the single k-point (0.25, 0.25), Gaussian smearing of 0.02 eV and a dipole correction. Each gas is one molecule in a box, at the same cutoff. Structures were converged on r²SCAN+rVV10's own forces, to 0.03 eV/Å unless a doubt says otherwise, by our optimiser, in which a learned potential only chooses the next point. Each energy is then a single point with a search for lower electronic states, magnetic ones included. The values in HSE06-D3(BJ), rev-vdW-DF2, RPBE and ωB97M-V are such single points on r²SCAN+rVV10's structures, and not those methods' own minima or saddles. RPBE has no dispersion term, so can put a state that dispersion binds, as it does a large adsorbed molecule, far too high. The values on a finer k-mesh are single points on the same structures.", "search": "Each slab was relaxed by DFT from the built lattice, with no search for rebuilt forms, so a lower form may exist.", "warnings": "The optimiser's points go through the program's interface for dynamics, which can warn of a trajectory's energy whenever the search jumps to an unrelated structure. A real change of electronic state at a given structure shows against its single point, and is then listed as a doubt."}, "known_errors": ["This sort of step missed our check against measurements. Against 6 measured segregation enthalpies on Si(001) and Ge(001), r²SCAN+rVV10 was off by 0.29 eV on average (53% of their mean size), and too low in 4. On the same structures the error was 0.30 eV (53%) in HSE06-D3(BJ), 0.26 eV (47%) in rev-vdW-DF2, 0.28 eV (51%) in RPBE. Of 9 differences over 0.3 eV between those cases, r²SCAN+rVV10 had the right sign in 8, and was off by 0.39 eV (72%) on average. The references are all one laboratory's, from growth that may not have reached equilibrium, and no compound was checked.", "On our structures, mostly of non-metals, VASP's single points repeated 133 of r²SCAN+rVV10's barriers to 0.008 eV on average (1% of their mean size), and 159 reaction energies to 0.012 eV (1%). A finer k-mesh moved such values by under 0.01 eV on average (under 1%), and by 0.17 eV at most.", "Segregation energies can depend more on the k-mesh than that average, where the dopant gives a carrier. A dopant can also give its carrier to the surface's own states, and its energy then needn't have levelled off by the deep reference's layer.", "Energies are electronic ones, extrapolated to no smearing, with no zero-point, thermal or entropy terms and no spin–orbit coupling. They hold for this slab and coverage, and the slab's size wasn't varied for this case."], "doubts": ["Some of these results are doubtful; see the notes after them."], "values": [{"quantity": "segregation energy to the top atomic layer", "definition": "The neutral slab's energy with the Bi atom there, less that with it in the ninth atomic layer, so it's negative where the shallower site is favoured. There is one Bi atom to 229 Å² of the face, so neither state is the dilute bulk's. In a covered site the Bi atom starts bonded to that site's H.", "eV": {"r²SCAN+rVV10": -0.29, "HSE06-D3(BJ)": -0.25, "rev-vdW-DF2": -0.29, "RPBE": -0.24, "r²SCAN+rVV10 on a finer k-mesh": -0.31}, "agreement": "The slab's 3 methods with dispersion agree on the sign, and span 0.04 eV, or 14% of r²SCAN+rVV10's value. RPBE, without dispersion, has the same sign as r²SCAN+rVV10."}, {"quantity": "segregation energy to the second atomic layer", "definition": "As for the value before, at this site.", "eV": {"r²SCAN+rVV10": -0.23, "HSE06-D3(BJ)": -0.15, "rev-vdW-DF2": -0.23, "RPBE": -0.22, "r²SCAN+rVV10 on a finer k-mesh": -0.25}, "agreement": "The slab's 3 methods with dispersion agree on the sign, and span 0.08 eV, or 35% of r²SCAN+rVV10's value. RPBE, without dispersion, has the same sign as r²SCAN+rVV10."}, {"quantity": "segregation energy to the third atomic layer (between the dimer rows)", "definition": "As for the value before, at this site.", "eV": {"r²SCAN+rVV10": -0.13, "HSE06-D3(BJ)": -0.09, "rev-vdW-DF2": -0.13, "RPBE": -0.14, "r²SCAN+rVV10 on a finer k-mesh": -0.16}, "agreement": "The slab's 3 methods with dispersion agree on the sign, and span 0.04 eV, or 31% of r²SCAN+rVV10's value. RPBE, without dispersion, has the same sign as r²SCAN+rVV10."}, {"quantity": "segregation energy to the third atomic layer (under a dimer row)", "definition": "As for the value before, at this site.", "eV": {"r²SCAN+rVV10": 0.08, "HSE06-D3(BJ)": 0.14, "rev-vdW-DF2": 0.06, "RPBE": 0.08, "r²SCAN+rVV10 on a finer k-mesh": 0.06}, "agreement": "The slab's 3 methods with dispersion agree on the sign, and span 0.08 eV. RPBE, without dispersion, has the same sign as r²SCAN+rVV10."}, {"quantity": "segregation energy to the fourth atomic layer (between the dimer rows)", "definition": "As for the value before, at this site.", "eV": {"r²SCAN+rVV10": -0.16, "HSE06-D3(BJ)": -0.13, "rev-vdW-DF2": -0.15, "RPBE": -0.15, "r²SCAN+rVV10 on a finer k-mesh": -0.16}, "agreement": "The slab's 3 methods with dispersion agree on the sign, and span 0.03 eV, or 19% of r²SCAN+rVV10's value. RPBE, without dispersion, has the same sign as r²SCAN+rVV10."}, {"quantity": "segregation energy to the fourth atomic layer (under a dimer row)", "definition": "As for the value before, at this site.", "eV": {"r²SCAN+rVV10": 0.2, "HSE06-D3(BJ)": 0.2, "rev-vdW-DF2": 0.18, "RPBE": 0.18, "r²SCAN+rVV10 on a finer k-mesh": 0.19}, "agreement": "The slab's 3 methods with dispersion agree on the sign, and span 0.02 eV, or 10% of r²SCAN+rVV10's value. RPBE, without dispersion, has the same sign as r²SCAN+rVV10."}, {"quantity": "segregation energy to the sixth atomic layer", "definition": "As for the value before, at this site.", "eV": {"r²SCAN+rVV10": 0.01, "HSE06-D3(BJ)": 0.01, "rev-vdW-DF2": 0.0, "RPBE": 0.0, "r²SCAN+rVV10 on a finer k-mesh": 0.0}, "agreement": "The slab's 3 methods with dispersion span 0.01 eV."}, {"quantity": "segregation energy to the top atomic layer, with that site's H gone to the gas as ½ H₂", "definition": "The energy of the slab with a bare Bi atom in its top layer and of half a H₂ molecule, less that of the wholly covered slab with the Bi atom in the ninth atomic layer.", "eV": {"r²SCAN+rVV10": -1.8, "HSE06-D3(BJ)": -1.76, "rev-vdW-DF2": -1.8, "RPBE": -1.91, "r²SCAN+rVV10 on a finer k-mesh": -1.81}, "agreement": "The slab's 3 methods with dispersion agree on the sign, and span 0.04 eV, or 2% of r²SCAN+rVV10's value. RPBE, without dispersion, has the same sign as r²SCAN+rVV10."}], "notes": ["HSE06-D3(BJ)'s values are less sure, since the program warned of the state “Bi in the third atomic layer (between the dimer rows)”, the state “Bi in the third atomic layer (under a dimer row)”, the state “Bi in the fourth atomic layer (between the dimer rows)”, the state “Bi in the fourth atomic layer (under a dimer row)”, the state “Bi in the sixth atomic layer” and the state “Bi in the ninth atomic layer” (gap may close)."], "states": {"about": "All of these are r²SCAN+rVV10's, unless a key names another method. An atom's number is its place in the cell, and a bonded neighbour is any atom within about 1.3 times the sum of the covalent radii, which at a saddle can be a mere contact. Bader's charges are left out where their basins were doubtful, and on a slab with covalent bonds between like atoms, where their signs can mislead. Löwdin's are on another scale, and are too positive by the electrons that their orbitals miss, as their mean shows. Atoms' moments are Hirshfeld's. A slab's gap and edges are those of the whole thin slab at its k-points, surface states and underside included, so they aren't the material's own. Those points omit Γ, so they can overstate even the slab's gap, and serve only to compare states. Where a molecule has no bound empty level, its LUMO is a state of its box. The dipole is the whole cell's, and is positive where its positive end is on top.", "each": [{"state": "Bi in the top atomic layer", "formula": "BiSi₂₂₃H₄₈", "forms_relaxed_by_dft": 1, "bonded_neighbours_Å": {"Bi11": "H271 1.84, Si27 2.67, Si23 2.67"}, "loewdin_charges_e": {"Bi11": 0.22, "mean of all atoms": 0.04}, "moments_muB": {"cell": 1.0, "Si12": 0.52}, "gap_eV": {"r²SCAN+rVV10": 1.07, "HSE06-D3(BJ)": 1.41}, "band_edges_from_the_vacuum_eV": {"r²SCAN+rVV10": {"highest_filled": -4.94, "lowest_empty": -3.87}, "HSE06-D3(BJ)": {"highest_filled": -5.15, "lowest_empty": -3.74}}, "dipole_e_Å": 0.28, "positions_Å": "Bi11 7.76 7.57 25.32; Si23 7.64 5.65 23.47; Si27 7.64 9.49 23.47; H271 5.92 7.57 25.38"}, {"state": "Bi in the second atomic layer", "formula": "BiSi₂₂₃H₄₈", "forms_relaxed_by_dft": 1, "bonded_neighbours_Å": {"Bi23": "Si11 2.68, Si7 2.68, Si39 2.72, Si38 2.74"}, "loewdin_charges_e": {"Bi23": 0.22, "mean of all atoms": 0.04}, "moments_muB": {"cell": 1.0, "Si38": 0.17, "Si7": 0.11, "Si11": 0.11}, "gap_eV": {"r²SCAN+rVV10": 0.25, "HSE06-D3(BJ)": 0.41}, "band_edges_from_the_vacuum_eV": {"r²SCAN+rVV10": {"highest_filled": -3.93, "lowest_empty": -3.68}, "HSE06-D3(BJ)": {"highest_filled": -3.92, "lowest_empty": -3.5}}, "dipole_e_Å": 0.32, "positions_Å": "Si7 8.52 3.47 24.99; Si11 8.51 7.88 24.99; Bi23 7.43 5.68 23.93; Si38 5.46 5.68 22.03; Si39 9.43 5.68 22.09"}, {"state": "Bi in the third atomic layer (between the dimer rows)", "formula": "BiSi₂₂₃H₄₈", "forms_relaxed_by_dft": 1, "bonded_neighbours_Å": {"Bi38": "Si22 2.63, Si23 2.63, Si58 2.66, Si54 2.66"}, "loewdin_charges_e": {"Bi38": 0.29, "mean of all atoms": 0.04}, "moments_muB": {"cell": 0.99}, "gap_eV": {"r²SCAN+rVV10": 0.07, "HSE06-D3(BJ)": 0.15}, "band_edges_from_the_vacuum_eV": {"HSE06-D3(BJ)": {"highest_filled": -3.6, "lowest_empty": -3.44}}, "dipole_e_Å": 0.47, "positions_Å": "Si22 3.45 5.68 23.71; Si23 7.91 5.68 23.71; Bi38 5.68 5.68 22.31; Si54 5.68 3.58 20.68; Si58 5.68 7.78 20.68"}, {"state": "Bi in the third atomic layer (under a dimer row)", "formula": "BiSi₂₂₃H₄₈", "forms_relaxed_by_dft": 1, "bonded_neighbours_Å": {"Bi39": "Si59 2.60, Si55 2.60, Si23 2.65, Si24 2.65"}, "loewdin_charges_e": {"Bi39": 0.29, "mean of all atoms": 0.04}, "moments_muB": {"cell": 0.95}, "gap_eV": {"r²SCAN+rVV10": 0.06, "HSE06-D3(BJ)": 0.12}, "band_edges_from_the_vacuum_eV": {"HSE06-D3(BJ)": {"highest_filled": -3.55, "lowest_empty": -3.43}}, "dipole_e_Å": 0.48, "positions_Å": "Si23 7.49 5.68 23.77; Si24 11.44 5.68 23.77; Bi39 9.47 5.68 22.01; Si55 9.47 3.57 20.48; Si59 9.46 7.79 20.48"}, {"state": "Bi in the fourth atomic layer (between the dimer rows)", "formula": "BiSi₂₂₃H₄₈", "forms_relaxed_by_dft": 1, "bonded_neighbours_Å": {"Bi58": "Si42 2.64, Si75 2.64, Si74 2.64, Si38 2.64"}, "loewdin_charges_e": {"Bi58": 0.28, "mean of all atoms": 0.04}, "moments_muB": {"cell": 0.93}, "gap_eV": {"r²SCAN+rVV10": 0.05, "HSE06-D3(BJ)": 0.13}, "band_edges_from_the_vacuum_eV": {"HSE06-D3(BJ)": {"highest_filled": -3.57, "lowest_empty": -3.44}}, "dipole_e_Å": 0.49, "positions_Å": "Si38 5.68 5.46 22.45; Si42 5.68 9.68 22.45; Bi58 5.68 7.57 20.86; Si74 3.63 7.57 19.19; Si75 7.73 7.57 19.19"}, {"state": "Bi in the fourth atomic layer (under a dimer row)", "formula": "BiSi₂₂₃H₄₈", "forms_relaxed_by_dft": 1, "bonded_neighbours_Å": {"Bi59": "Si43 2.59, Si39 2.59, Si75 2.60, Si76 2.60"}, "loewdin_charges_e": {"Bi59": 0.3, "mean of all atoms": 0.04}, "gap_eV": {"r²SCAN+rVV10": 0.0, "HSE06-D3(BJ)": 0.09}, "dipole_e_Å": 0.53, "positions_Å": "Si39 9.47 5.47 22.15; Si43 9.46 9.68 22.15; Bi59 9.47 7.57 20.63; Si75 7.29 7.57 19.21; Si76 11.64 7.57 19.21"}, {"state": "Bi in the sixth atomic layer", "formula": "BiSi₂₂₃H₄₈", "forms_relaxed_by_dft": 1, "bonded_neighbours_Å": {"Bi87": "Si102 2.60, Si75 2.61, Si71 2.61, Si103 2.62"}, "loewdin_charges_e": {"Bi87": 0.3, "mean of all atoms": 0.04}, "gap_eV": {"r²SCAN+rVV10": 0.0, "HSE06-D3(BJ)": 0.1}, "dipole_e_Å": 0.36, "positions_Å": "Si71 7.52 3.57 19.53; Si75 7.52 7.79 19.53; Bi87 7.54 5.68 17.99; Si102 5.46 5.68 16.43; Si103 9.68 5.68 16.48"}, {"state": "Bi in the ninth atomic layer", "formula": "BiSi₂₂₃H₄₈", "forms_relaxed_by_dft": 1, "bonded_neighbours_Å": {"Bi139": "Si122 2.61, Si155 2.61, Si151 2.61, Si123 2.62"}, "loewdin_charges_e": {"Bi139": 0.3, "mean of all atoms": 0.04}, "gap_eV": {"r²SCAN+rVV10": 0.0, "HSE06-D3(BJ)": 0.1}, "dipole_e_Å": 0.17, "positions_Å": "Si122 5.46 7.57 15.39; Si123 9.69 7.57 15.44; Bi139 7.59 7.57 13.88; Si151 7.58 5.47 12.34; Si155 7.57 9.67 12.34"}, {"state": "Bi in the top atomic layer, without that site's H", "formula": "BiSi₂₂₃H₄₇", "forms_relaxed_by_dft": 1, "bonded_neighbours_Å": {"Bi11": "Si23 2.67, Si27 2.68, Si12 2.75"}, "loewdin_charges_e": {"Bi11": 0.14, "mean of all atoms": 0.04}, "gap_eV": {"r²SCAN+rVV10": 1.28, "HSE06-D3(BJ)": 1.71}, "band_edges_from_the_vacuum_eV": {"r²SCAN+rVV10": {"highest_filled": -4.95, "lowest_empty": -3.67}, "HSE06-D3(BJ)": {"highest_filled": -5.18, "lowest_empty": -3.47}}, "dipole_e_Å": 0.28, "positions_Å": "Bi11 8.09 7.57 25.28; Si12 10.78 7.57 24.75; Si23 7.67 5.65 23.46; Si27 7.67 9.49 23.46"}, {"state": "H₂ in the gas", "formula": "H₂", "bonded_neighbours_Å": {"H1": "H2 0.74"}, "loewdin_charges_e": {"H1": 0.04, "mean of all atoms": 0.04}, "homo_lumo_gap_eV": {"r²SCAN+rVV10": 10.91, "HSE06-D3(BJ)": 11.48}}]}, "notes_on_the_results": {"doubts": ["In the state “Bi in the top atomic layer”, Bi11–Si12 has opened to 3.44 Å, so the dopant doesn't have all of that site's bonds."]}, "run_times": ["a run of our DFT code that needed more memory, 10 runs (271 to 272 atoms): 480 to 2,575 s each on 16 vCPUs (AMD EPYC, AMD EPYC 9755, Intel Xeon).", "r²SCAN+rVV10 relaxation in our DFT code, with the learned potential PET-MAD choosing the steps, 8 runs (272 atoms): 416 to 2,413 s each on 32 vCPUs (AMD EPYC, Intel Xeon).", "r²SCAN+rVV10 single point in our DFT code, with a search for lower electronic states, 9 runs (271 to 272 atoms): 436 to 1,109 s each on 16 vCPUs (AMD EPYC, AMD EPYC 9755, Intel Xeon).", "r²SCAN+rVV10 relaxation in our DFT code, with the learned potential PET-MAD choosing the steps (271 atoms): 243 s on 16 vCPUs (AMD EPYC).", "r²SCAN+rVV10 relaxation of a molecule in our DFT code, with the learned potential PET-MAD choosing the steps (2 atoms): 15 s on 8 vCPUs (AMD EPYC).", "r²SCAN+rVV10 single point of a molecule in our DFT code, with a search for lower electronic states, 2 runs (2 atoms): 18 to 20 s each on 8 vCPUs (AMD EPYC).", "rev-vdW-DF2 single point in our DFT code, with a search for lower electronic states, 9 runs (271 to 272 atoms): 177 to 764 s each on 16 vCPUs (AMD EPYC, Intel Xeon).", "RPBE single point in our DFT code, with a search for lower electronic states, 9 runs (271 to 272 atoms): 173 to 682 s each on 16 vCPUs (AMD EPYC, AMD EPYC 9755, Intel Xeon).", "HSE06-D3(BJ) single point in our DFT code, with a search for lower electronic states, 8 runs (272 atoms): 826 to 2,334 s each on 32 vCPUs (AMD EPYC, AMD EPYC 9755, Intel Xeon).", "r²SCAN+rVV10 single point in our DFT code, with a search for lower electronic states, 9 runs (271 to 272 atoms): 462 to 1,028 s each on 60 vCPUs (AMD EPYC, Intel Xeon).", "HSE06-D3(BJ) single point in our DFT code, with a search for lower electronic states (271 atoms): 34 s on one H100.", "ωB97M-V single point in our DFT code, with a search for lower electronic states (271 atoms): 142 s on one H100.", "rev-vdW-DF2 single point of a molecule in our DFT code, with a search for lower electronic states (2 atoms): 9 s on 8 vCPUs (AMD EPYC).", "RPBE single point of a molecule in our DFT code, with a search for lower electronic states (2 atoms): 6 s on 8 vCPUs (AMD EPYC).", "HSE06-D3(BJ) single point of a molecule in our DFT code, with a search for lower electronic states (2 atoms): 9 s on 8 vCPUs (AMD EPYC).", "ωB97M-V single point of a molecule in our DFT code, with a search for lower electronic states (2 atoms): 22 s on 8 vCPUs (AMD EPYC)."]}